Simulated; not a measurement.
{"step": "OH* → H* + O*", "covered_by": "O*, 24 in the cell, or 17.7 a nm²", "face": "Mo₃Si(110)", "about": "Part of a network of reactions for the thermal atomic layer deposition of Mo3Si on itself. The slab was cut from the crystal at rev-vdW-DF2's lattice (a = 4.891 Å), and is 6.7 Å thick, with its lowest 44% of atoms held and Si outermost. In rev-vdW-DF2 it had the lowest surface energy of 15 endings of 5 low-index faces that aren't polar, each in its smallest cell, at chemical potentials midway between those of the film's equilibria with its two neighbouring solids. In rev-vdW-DF2's tests of this slab with Cl, CO and an adatom, a finer k-mesh than the energies' moved an energy of adsorption by up to 0.008 eV (0.5%), a wider cell (where the site was the same) by 0.005 eV (0.3%), and more held layers by 0.05 eV (3.1%), where the percentages are of those energies' mean size.", "method": "Plane-wave PAW DFT in our DFT code. rev-vdW-DF2 made the structures and vibrations, from starts that learned potentials proposed, and r²SCAN+rVV10, optB88-vdW and RPBE are single points on those structures. optB88-vdW is close kin to rev-vdW-DF2, so their agreement shows little. RPBE has no dispersion, so it binds large fragments too weakly, to the slab and to each other. A star marks what is adsorbed. Energies are electronic, with no zero-point energy unless they say so. PET-MAD ran with D3 dispersion. The slab is Mo48Si24, with its lowest 32 atoms held, in a cell of 1.35 nm² by 22.5 Å, with a dipole correction. Its k-mesh is 2×2 shifted for structures and 3×3 shifted for energies, which are extrapolated from a Gaussian smearing of 0.2 eV. Each energy had a search for lower electronic states. rev-vdW-DF2's also tested for a magnet, and the other methods have spin only where it found one. In a bond or a structure the slab's atoms are marked (s) and the layer's (l), and z is from the slab's highest atom under the layer alone. Atoms count as bonded within 1.22 times the sum of their covalent radii plus 0.1 Å, and hollows of different stacking aren't told apart. Wavenumbers are with the slab held still, so by the reduced mass the stretch of a bond to one of its atoms is too low, by up to about half where that atom is much the lighter. The layer is held still too, so the stretch of a heavy atom's bond to one of its light atoms can be several times too low. The layer's copies are spectators, and whatever the equation names is added to them. Every structure has that same count, which stay whole on the slab but are arranged anew, and its energy is taken against the layer alone, as its own search arranged it, which needn't be the lowest way. What is added can squeeze the spectators into the rest of a small cell, which can cost more than on a wide face at this coverage. Only a metal atom that is added, bare or in a complex, may bond to spectators, and not if one of its ligands is their like. Any other bond to one counts as another species, and so as another step. Whether such a layer would form, or last at a process's temperature, isn't tested here. Each reactant and product is at its lowest found, in a cell of its own with the whole layer.", "the_layer_alone_in_rev-vdW-DF2": {"copies_by_their_bonds": {"O to 2 Mo and 1 Si": 13, "O to 1 Mo and 1 Si": 5, "O to 3 Mo and 1 Si": 3, "O to 2 Si": 1, "O to 2 Mo and 2 Si": 1, "O to 1 Mo and 2 Si": 1}, "copies_under_a_slab_atom": 3, "it_rebuilds_the_face": "It moves atoms of the slab by up to about 1.4 Å."}, "search": "The learned potential PET-MAD began 18 scans and 40 guesses with the bonds half made, tried tops in 112 further arrangements of the spectators, and refined the lowest. DFT tried 1 of its lowest paths, and a lower one may exist. Moves between sites, of the spectators too, are taken to be faster than the step.", "known_errors": ["Against 15 barriers of small molecules on Ru, Rh, Ir and NiAl, derived from measurements (three are those of functionals that match molecular beams, one of them RPBE), the mean absolute error was 0.41 eV (46% of the mean size) in rev-vdW-DF2, 0.50 (55%) in r²SCAN+rVV10, 0.35 (39%) in optB88-vdW and 0.16 (18%) in RPBE. On average rev-vdW-DF2 put the 7 from the gas 0.56 eV (77%) too low, the 5 splittings on the surface 0.29 eV (31%) too low and the 3 recombinations 0.28 eV (22%) too high. In rev-vdW-DF2, 29 differences between them of over 0.2 eV (0.87 on average) were 58% off, and 86% had the right sign. So rev-vdW-DF2 missed our pass mark (0.2 eV and 25%, with differences under 50% off and 85% right in sign). RPBE met it. Trends between faces are barely tested. No measured case had a halogen, a precursor or a large ligand, or was on Mo or a silicide.", "That check is of clean faces. Among spectators only two values were checked, water's binding among O on Ru and CO's barrier to burning among O on Rh (with 0.44 of a layer, against the measured 0.5), and the mean absolute error was 0.18 eV (20% of the mean size) in rev-vdW-DF2, 0.33 (37%) in r²SCAN+rVV10, 0.18 (21%) in optB88-vdW and 0.27 (30%) in RPBE. These are too few for a pass.", "A lower arrangement may exist. A fragment that is no step's reactant has seldom had such a start.", "Of 161 random states and tops on covered faces, a search twice as long from another seed found one lower by over 0.1 eV for 29 (18%), by 1.12 eV at most, and only a higher one for 25. It found one for 1 of the 2 that had none.", "In 14 random cases with no spin in the narrower cells, VASP's r²SCAN+rVV10 gave the saddles' heights over their two ends within 0.008 eV of this program's on average (1.0% of their mean size), and 0.04 eV at worst."], "outcome": "The top is a saddle that was converged on DFT's forces, with a negative curvature along its mode. DFT relaxations from its two sides gave the structures before and after it. Those could stop at 0.05 eV/Å, so either may be a shelf and no true minimum.", "top_above_the_reactants_eV": {"covered": {"r²SCAN+rVV10": 2.9, "optB88-vdW": 2.83, "RPBE": 3.02}, "clean": {"rev-vdW-DF2": 1.01, "r²SCAN+rVV10": 1.11, "optB88-vdW": 1.06, "RPBE": 1.25}}, "rise_of_the_top_from_the_clean_face_eV": {"r²SCAN+rVV10": -0.46, "optB88-vdW": 0.0, "RPBE": -0.05, "signs": "too near zero to tell"}, "rates": {"about": "By transition-state theory, at kT/h over the highest in free energy of the top and the two sides, with no tunnelling, diffusion or count of equivalent paths. Where two fragments meet, a constant is per site, and is to be multiplied by both coverages. The adsorbate's atoms vibrate harmonically on a rigid slab, with imaginary modes and those under 50 cm⁻¹ raised to that, which understates the entropy of what is loosely bound. They leave out the layer's own vibrations and the entropy of its arrangements. The products apart have no energy here, so no rise to them is counted.", "°C": [200, 300, 400], "forward": {"rev-vdW-DF2_zero_point_change_to_the_top_eV": -0.15, "rev-vdW-DF2_prefactor_over_the_top_at_300_°C_per_s": "2.5e+12", "log10_rate_constant_per_s": {"rev-vdW-DF2": [-15.9, -11.0, -7.5], "r²SCAN+rVV10": [-16.9, -11.8, -8.2], "optB88-vdW": [-16.1, -11.1, -7.6], "RPBE": [-18.1, -12.8, -9.0], "range": [2.2, 1.8, 1.5], "range_without_RPBE": [1.0, 0.8, 0.7]}}}, "in_rev-vdW-DF2": {"apart": {"OH*": "O to 1 Si", "O*": "O to 4 Mo and 1 Si"}, "along_the_path": {"before": {"eV_against_the_top_on_the_structures_mesh": -0.28, "parting_O1–H2_Å": 0.99, "bonded": "O to 1 Mo and 1 Si"}, "top": {"eV_against_the_top_on_the_structures_mesh": 0.0, "parting_O1–H2_Å": 1.26, "bonded": "O to 1 Mo and 1 Si; H to 1 Mo"}, "after": {"eV_against_the_top_on_the_structures_mesh": -0.63, "parting_O1–H2_Å": 2.12, "bonded": "O to 2 Mo and 1 Si; H to 2 Mo and 1 Si"}}, "at_the_top": {"bonds_to_the_slab_Å": {"O1–Si(s)": [1.67], "O1–Mo(s)": [2.16], "H2–Mo(s)": [2.03]}, "own_bonds_Å": {"O1–H2": 1.26}, "bader_charge_e": -1.17, "bader_charges_e": {"O1": -1.31, "H2": 0.15}, "work_function_eV": {"the_layer_alone": 5.83, "with_it": 5.88}, "moment_of_the_cell_μB": 0.3, "wavenumbers_cm-1": "1187i 274 397 686 901 1134", "to_the_nearest_spectators_Å": ["O1–O(l) 2.53", "O1–O(l) 2.63", "O1–O(l) 2.72"], "structure_Å": "O1 0.00 0.00 -0.23; H2 0.62 1.07 -0.46; Mo(s) -1.88 0.11 -1.29; Si(s) 0.69 -1.50 -0.47; Mo(s) 0.87 0.93 -2.47; O(l) -1.53 1.99 -0.53; O(l) -0.16 -2.54 0.41; O(l) -1.35 -1.80 -1.76"}}, "notes_on_the_results": {"doubts": ["OH*, with the layer, moves an atom of the slab by about 1.76 Å, so it doesn't simply lie on the face as that was cut.", "O*, with the layer, moves an atom of the slab by about 1.85 Å, so it doesn't simply lie on the face as that was cut.", "The top, with the layer, moves an atom of the slab by about 1.91 Å, so it doesn't simply lie on the face as that was cut."]}, "run_times": ["a search for a fragment's layers with the learned potential PET-MAD (104 atoms): 3,660 s on 16 vCPUs (AMD EPYC).", "anneals by molecular dynamics, and relaxations with a learned potential, and not DFT (96 atoms): 106 s on one shared H100.", "relaxations with a learned potential, and not DFT (96 atoms): 4 s on one shared H100.", "rev-vdW-DF2 relaxation of a slab in our DFT code, 4 runs (96 atoms): 114 to 294 s each on 16 vCPUs (AMD EPYC, Intel Xeon).", "rev-vdW-DF2 single point on a slab in our DFT code, with a search for lower electronic states, 5 runs (96 to 98 atoms): 38 to 1,329 s each on 16 vCPUs (AMD EPYC, Intel Xeon).", "a search for a fragment's poses with the learned potential PET-MAD (74 atoms): 114 s on 16 vCPUs (AMD EPYC).", "a search for a step's saddles with the learned potential PET-MAD, 2 runs (74 to 98 atoms): 884 to 1,896 s each on 16 vCPUs (AMD EPYC).", "a search for a fragment's poses among spectators with the learned potential PET-MAD (98 atoms): 2,561 s on 16 vCPUs (Intel Xeon).", "rev-vdW-DF2 search for a saddle and its ends in our DFT code, with the learned potential PET-MAD choosing the steps (98 atoms): 396 s on 16 vCPUs (AMD EPYC).", "r²SCAN+rVV10 single point on a slab in our DFT code, with a search for lower electronic states, 3 runs (96 to 98 atoms): 190 to 346 s each on 16 vCPUs (AMD EPYC).", "optB88-vdW single point on a slab in our DFT code, with a search for lower electronic states, 3 runs (96 to 98 atoms): 63 to 839 s each on 16 vCPUs (AMD EPYC, Intel Xeon).", "RPBE single point on a slab in our DFT code, with a search for lower electronic states, 3 runs (96 to 98 atoms): 69 to 390 s each on 16 vCPUs (AMD EPYC, Intel Xeon).", "rev-vdW-DF2 force constants of an adsorbate by finite differences in our DFT code (98 atoms): 187 s on 16 vCPUs (AMD EPYC)."]}